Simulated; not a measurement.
{"formula": "CuNiSbSe3", "space_group": "P2_12_12_1", "property": "orbital make-up of the electronic states", "method": {"name": "r²SCAN, with Löwdin's projections of the states", "program": "our DFT code", "known_error": "In our tests on 61 crystals, our DFT code and VASP agreed within 0.05 eV on a centre and 1 point on a share nine times in ten, but another choice of orbitals often changes a share by 10 to 60% of itself, and typically moves a centre by 0.1 eV, or by 0.3 for an early metal's d and 0.7 for a metal's p."}, "notes": ["Our DFT code projects the states on free atoms' orbitals, made orthogonal by Löwdin's method, and our own script averages over energy, so counts and shares are approximate.", "A shell's centre is the mean energy of the middle 80% of its filled states, over all its element's atoms, and its marks are the means around their 10% and 90% points. Its count includes its share of the bonds, so a formally empty shell has one too.", "Energies are from the valence-band top, and states are counted down to −12 eV, or −17 for Sb 5s, Sb 5p and Se 4p. A shell may have gaps between its marks, so its centre is a mean and needn't be a level. Weight in a distant band can pull a mark far out, and the centre too.", "The shares of the highest filled and the lowest empty state are means over any states that are degenerate with them. Those within 0.3 eV can differ, since a flatter band nearby can outweigh that state.", "The rest of the states lies in shells that aren't named, such as most elements' outer s, or in no orbital, as between the atoms. Most metals' empty p shells aren't projected on, so their neighbours' counts and shares take in part of that weight.", "These states are calculated without spin–orbit coupling, which would split Sb 5p and Se 4p.", "The remaining notes are on the crystal's structure and ground state.", "r²SCAN puts Cu's and Ag's filled d levels too high, so such a compound's gap is typically 0.6 to 1.1 eV too narrow, and can close."], "caution": "The crystal's structure or ground state is in some doubt; see the notes after the results.", "values": {"filled_shells": {"Cu 3d": {"electrons_per_atom": 9.7, "centre_eV": -2.17, "lower_mark_eV": -3.7, "upper_mark_eV": -0.9}, "Ni 3d": {"electrons_per_atom": 8.8, "centre_eV": -1.65, "lower_mark_eV": -3.7, "upper_mark_eV": -0.7}, "Sb 5s": {"electrons_per_atom": 1.9, "centre_eV": -8.85, "lower_mark_eV": -12.6, "upper_mark_eV": -3.0}, "Sb 5p": {"electrons_per_atom": 2.6, "centre_eV": null, "lower_mark_eV": null, "upper_mark_eV": -1.2}, "Se 4p": {"electrons_per_atom": 4.6, "centre_eV": -3.65, "lower_mark_eV": -6.0, "upper_mark_eV": -0.8}}, "shares_within_0.3_eV_of_the_valence_band_top_percent": {"Se 4p": 43, "Ni 3d": 24, "Cu 3d": 22, "Sb 5p": 4, "Sb 5s": 2, "the rest": 4}, "shares_within_0.3_eV_of_the_conduction_band_bottom_percent": {"Se 4p": 35, "Ni 3d": 33, "Sb 5p": 16, "Cu 3d": 5, "the rest": 10}, "shares_of_the_highest_filled_state_percent": {"Se 4p": 46, "Ni 3d": 24, "Cu 3d": 18, "Sb 5s": 4, "Sb 5p": 3, "the rest": 4}, "shares_of_the_lowest_empty_state_percent": {"Ni 3d": 35, "Se 4p": 26, "Sb 5p": 19, "Cu 3d": 5, "the rest": 16}}, "structure": {"cell": {"a": 5.09, "b": 7.824, "c": 12.961}, "sites": [["Cu", "4a", 0.0239, 0.1174, 0.4394], ["Ni", "4a", 0.0153, 0.6352, 0.7471], ["Sb", "4a", 0.0622, 0.1308, 0.1382], ["Se", "4a", 0.2168, 0.1306, 0.9106], ["Se", "4a", 0.2202, 0.3796, 0.7024], ["Se", "4a", 0.2306, 0.6296, 0.9065]], "relaxed_in": "r²SCAN", "starting_structure": "a calculated one from the Open Quantum Materials Database"}, "ground_state": {"method": "r²SCAN", "program": "our DFT code", "energy_above_hull_meV_per_atom": 18, "magnetic_order": "none"}, "notes_on_the_results": {"notes": ["Part of Sb 5p lies far down, among the s bands, which pull its lower mark down to −9.9 eV, and can pull its centre too, which comes out at −3.78 eV, so neither is given as a value.", "The remaining notes are on the crystal's structure and ground state.", "The ground state's band edges weren't searched for again with spin–orbit coupling, so its gap with that may be too wide."]}, "run_times": {"this_property": ["Our DFT code, r²SCAN single point with density of states (24 atoms, 72 k-points, 385-point k-mesh for the density of states): 4.2 min on 16 vCPUs (Intel Xeon)."]}}